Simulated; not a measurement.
{"formula": "CsGdCdTe3", "space_group": "Cmcm", "property": "effective masses", "method": {"name": "r²SCAN+rVV10 without spin–orbit coupling or phonons, as the bare bands' conductivity masses, averaged over each edge's carriers at 300 K", "program": "The DFT code and BoltzTraP2 26.3.1", "known_error": "We have no test on magnets or on bands as narrow as its electrons', whose masses depend strongly on the functional, and whose real carriers often hop as small polarons."}, "notes": ["A carrier's mass is the harmonic mean over directions.", "The distance to the next band is the least at one k-point, among the states within 0.1 eV of the edge.", "Spin–orbit coupling on its heavy atoms can change the masses markedly.", "The moments are held in their order, which a real crystal may have lost at 300 K. Another order, even of nearly the same energy, can halve or double a heavy mass.", "Values are capped at 50 mₑ. A heavier mass is only rough, and the interpolation's noise can make it far too light.", "The remaining notes are on the crystal's structure and ground state.", "The gap in r²SCAN+rVV10 is typically 20 to 30% too narrow, by our tests.", "With spin–orbit coupling a gap in r²SCAN+rVV10 is usually too narrow, so it needn't be nearer the real one than the gap without.", "r²SCAN+rVV10 can choose the wrong magnetic order, or give one to a crystal that really has none."], "caution": "Some of these results are doubtful; see the notes after them.", "values": {"electron_mass_mₑ": 42, "electron_masses_by_direction_mₑ": {"along c": 23, "along a": 40, "along b": "over 50"}, "electron_density_of_states_mass_mₑ": 26, "effective_density_of_conduction_states_at_300_K_per_cm3": 3.3e+21, "distance_to_the_next_conduction_band_of_its_spin_eV": 0.0, "hole_mass_mₑ": 0.56, "hole_masses_by_direction_mₑ": {"along a": 0.24, "along c": 1.3, "along b": 2.3}, "hole_density_of_states_mass_mₑ": 0.82, "effective_density_of_valence_states_at_300_K_per_cm3": 1.9e+19, "distance_to_the_next_valence_band_of_its_spin_eV": 0.04}, "structure": {"cell": {"a": 4.526, "b": 16.703, "c": 11.843}, "sites": [["Cs", "4c", 0, 0.2519, 0.25], ["Gd", "4a", 0, 0, 0], ["Cd", "4c", 0, 0.5407, 0.25], ["Te", "4c", 0, 0.9356, 0.25], ["Te", "8f", 0, 0.3743, 0.5471]], "relaxed_in": "r²SCAN+rVV10", "starting_structure": "a measured one from the Crystallography Open Database"}, "ground_state": {"method": "r²SCAN+rVV10", "program": "dft", "energy_above_hull_meV_per_atom": 0, "magnetic_order": "antiferromagnetic"}, "notes_on_the_results": {"notes": ["Electrons: 23.2 mₑ along c, 39.5 along a and 460 along b, with a harmonic mean of 42.5. Their density-of-states mass, with all bands and valleys, is 25.9 mₑ. Two bands of one spin meet at the edge.", "The conduction bottom is probably gadolinium's empty 4f level, as it chiefly was in 161 of the 162 similar crystals with such heavy electrons whose edges we analysed. The electrons' masses then depend strongly on where that level falls, and in one repeat a second code's was nearly three times as heavy.", "The magnetic cell is twice as large as the crystal's primitive cell. That folds the bands, so the next band can be the same one, brought from another wavevector.", "The remaining notes are on the crystal's structure and ground state.", "The ground state's band edges weren't searched for again with spin–orbit coupling, so its gap with that may be too wide."]}, "run_times": {"this_property": ["r²SCAN+rVV10 single point with band energies, 6 runs (24 atoms, 48 k-points, spin-polarised): from 71 s (bands at 24 k-points) to 5.8 min (bands at 320 k-points) on 16 vCPUs (AMD EPYC), summing to 24 min.", "BoltzTraP2, band interpolation and Boltzmann transport (24 atoms, 42 bands, 670 irreducible k-points): 17 s on 4 vCPUs (Intel Xeon).", "Together these used 6.5 vCPU-hours."]}}